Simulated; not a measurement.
{"material": "A stack of MoS₂, MoS₂ and WS₂, from the bottom, stacked as AbA BaB AbA", "series": ["A stack of MoS₂, MoS₂ and WS₂, from the bottom: the stacking changes"], "method": "Plane-wave PAW DFT in VASP, with static nuclei and a dipole correction, for a free-standing stack. It's relaxed in r²SCAN+rVV10 at 380 eV and 12×12 k-points, and again in each of rev-vdW-DF2, optB86b-vdW and LDA, on that method's own lattice. The layers are strained to one lattice, at which their tensions cancel, so there is no moiré. HSE06-D3(BJ) gives single points on the r²SCAN+rVV10 structures, at 350 eV and 9×9 k-points. Levels are generalised Kohn–Sham ones, on the mesh and the lines of symmetry, or for HSE06 on its mesh and at the main method's edges and valleys. Spin–orbit coupling is left out unless it's named, and starts with spin were tried in r²SCAN+rVV10. Each layer's type of structure is assumed, and it may never have been made in that form. The stacking is chosen, and keeps its threefold symmetry. It needn't be the lowest. The FFT grids are set by hand, so that compared runs share them, and VASP warns wherever one is under its accurate size.", "definitions": "A stacking's letters are its planes' sites from the bottom, with capitals for the anions and a space between layers. Two layers are parallel if the sites run the same way from the first plane of each to its second. The binding energy is against the layers alone on the same lattice, per area of one interface, and a spacing is between the facing planes of atoms. The potential's step is the electrostatic potential in the vacuum above less that below, and so is positive where the dipole points up. An electron's vacuum level is that much higher below than above. The polarisation is the dipole per area, which is ε₀ times the step. The moved electrons are those that cross the middle of a gap as the layers are put together.", "known_errors": ["Against measurements, r²SCAN+rVV10's mean absolute error, as a share of their mean, is 16% for the steps of BN's and four dichalcogenides' parallel stacks of 2 to 6 layers (chiefly Wang et al., arXiv:2108.07659, and Cao et al., arXiv:2407.20303; 14 values, mostly too low; 18% in changes between like cases, with 13 of 16 the right way; mark met); 0.3% for hexagonal layers' lattice constants, against their bulk crystals' (11 values, mostly too high; 2.2% in changes between like cases, with 53 of 53 the right way; mark met); 1.6% for the distances between layers' middles, against their bulk crystals' (13 values, mostly too high; 3.4% in changes between like cases, with 67 of 67 the right way; mark met). The marks are our own, and were set beforehand.", "r²SCAN+rVV10's steps are 10% off measured ones in bilayers and 20% in thicker stacks, for BN and dichalcogenides. It puts MoS₂'s above those of WS₂, MoSe₂ and WSe₂, where the one study of all four puts it lowest.", "The LDA has no long-range dispersion. Its binding energies in an early sample of bilayers differ from r²SCAN+rVV10's by 34% (144 cases, mostly below, and 50% at worst).", "Band edges and gaps weren't checked against measurements. These methods' gaps, HSE06's included, are usually under a free layer's quasiparticle gap."], "layers": [{"layer": "MoS₂", "structure": "trigonal prismatic (H)", "r²SCAN+rVV10": {"own_lattice_constant_A": 3.171, "strain_percent": 0.02, "size_of_its_own_step_V": 0.0}}, {"layer": "WS₂", "structure": "trigonal prismatic (H)", "r²SCAN+rVV10": {"own_lattice_constant_A": 3.173, "strain_percent": -0.04, "size_of_its_own_step_V": 0.0}}], "each_layer_against_the_one_below": ["antiparallel", "antiparallel"], "lattice_constant_A": {"r²SCAN+rVV10": 3.172, "rev-vdW-DF2": 3.166, "optB86b-vdW": 3.164, "LDA": 3.124}, "binding_energy_meV_per_A2": {"r²SCAN+rVV10": 22.24, "LDA": 12.93}, "spacings_from_the_bottom_A": {"r²SCAN+rVV10": [3.118, 3.126], "rev-vdW-DF2": [3.047, 3.052], "optB86b-vdW": [3.057, 3.062], "LDA": [2.925, 2.939]}, "potential's_step_mV": {"r²SCAN+rVV10": 31.4, "rev-vdW-DF2": 35.1, "optB86b-vdW": 34.5, "LDA": 40.5, "HSE06-D3(BJ)": 23.8}, "methods_agree_on_its_sign": "yes", "polarisation_pC_per_m": {"r²SCAN+rVV10": 0.278, "rev-vdW-DF2": 0.311, "optB86b-vdW": 0.305, "LDA": 0.359, "HSE06-D3(BJ)": 0.211}, "electrons_moved_up_across_each_gap_1e12_per_cm2": {"r²SCAN+rVV10": [-0.07, -0.87]}, "gap_eV": {"r²SCAN+rVV10": 1.174, "rev-vdW-DF2": 1.077, "rev-vdW-DF2 with spin–orbit coupling": 1.06, "optB86b-vdW": 1.102, "LDA": 0.97, "HSE06": 1.566}, "valence_and_conduction_edges_against_the_vacuum_above_eV": {"r²SCAN+rVV10": [-5.533, -4.359], "rev-vdW-DF2": [-5.551, -4.474], "rev-vdW-DF2 with spin–orbit coupling": [-5.547, -4.487], "optB86b-vdW": [-5.518, -4.416], "LDA": [-5.461, -4.491], "HSE06": [-5.766, -4.2]}, "their_places": {"r²SCAN+rVV10": ["Γ, with 14%, 52% and 34% on the layers from the bottom", "K, with 0%, 100% and 0% on the layers from the bottom"], "rev-vdW-DF2 with spin–orbit coupling": ["Γ, with 15%, 54% and 31% on the layers from the bottom", "0.53 of the way from Γ to K, with 37%, 50% and 13% on the layers from the bottom"], "HSE06": ["Γ, with 12%, 50% and 38% on the layers from the bottom", "K, with 0%, 100% and 0% on the layers from the bottom"]}, "r²SCAN+rVV10_structure": {"cell_A": [[2.747, -1.586, 0.0], [2.747, 1.586, 0.0], [0.0, 0.0, 30.0]], "fractional_positions": {"S": "0.0000 0.0000 0.2399; 0.0000 0.0000 0.3438; 0.3333 0.3333 0.4477; 0.3333 0.3333 0.5516; 0.0000 0.0000 0.6558; 0.0000 0.0000 0.7602", "Mo": "0.3333 0.3333 0.2918; 0.0000 0.0000 0.4997", "W": "0.3333 0.3333 0.7080"}}, "run_times": ["r²SCAN+rVV10 relaxation in VASP, 8 runs (3 atoms): 49 to 117 s each on 8 vCPUs (AMD EPYC, Intel Xeon).", "r²SCAN+rVV10 relaxation in VASP, 5 runs (3 to 9 atoms): 91 to 333 s each on 16 vCPUs (AMD EPYC).", "r²SCAN+rVV10 single point and bands in VASP (9 atoms): 265 s on 16 vCPUs (Intel Xeon).", "rev-vdW-DF2 relaxation in VASP, 11 runs (3 to 9 atoms): 27 to 133 s each on 8 vCPUs (AMD EPYC, Intel Xeon).", "rev-vdW-DF2 single point and bands in VASP (9 atoms): 229 s on 16 vCPUs (AMD EPYC).", "rev-vdW-DF2 single point and bands with spin–orbit coupling in VASP (9 atoms): 413 s on 32 vCPUs (AMD EPYC).", "optB86b-vdW relaxation in VASP, 11 runs (3 to 9 atoms): 33 to 178 s each on 8 vCPUs (AMD EPYC, Intel Xeon).", "optB86b-vdW single point and bands in VASP (9 atoms): 237 s on 16 vCPUs (AMD EPYC).", "LDA relaxation in VASP, 11 runs (3 to 9 atoms): 14 to 263 s each on 8 vCPUs (AMD EPYC, Intel Xeon).", "LDA single point and bands in VASP (9 atoms): 167 s on 16 vCPUs (AMD EPYC).", "r²SCAN+rVV10 single points with spin in VASP (9 atoms): 559 s on 16 vCPUs (AMD EPYC).", "r²SCAN+rVV10 single points of the layers, together and alone, in VASP (9 atoms): 324 s on 16 vCPUs (AMD EPYC).", "HSE06-D3(BJ) single point in VASP (9 atoms): 4,217 s on 32 vCPUs (AMD EPYC)."]}